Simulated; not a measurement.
{"formula": "C36H24N6O8S4Zn2", "space_group": "P-1", "property": "effective masses", "method": {"name": "r²SCAN+rVV10 without spin–orbit coupling or phonons, as the bare bands' conductivity masses, averaged over each edge's carriers at 300 K", "program": "The DFT code and BoltzTraP2 26.3.1"}, "notes": ["A carrier's mass is the harmonic mean over directions.", "The distance to the next band is the least at one k-point, among the states within 0.1 eV of the edge.", "A density-of-states mass gives the effective density of states at 300 K, and can lie under the conductivity mass where a band isn't parabolic.", "Values are capped at 50 mₑ. A heavier mass is only rough, and the interpolation's noise can make it far too light.", "Coordinates of k are in the reciprocal axes of the conventional cell.", "The remaining notes are on the crystal's structure and ground state.", "The gap in r²SCAN+rVV10 is typically 20 to 30% too narrow, by our tests."], "caution": "Some of these results are doubtful; see the notes after them.", "values": {"electron_mass_mₑ": 8.3, "electron_masses_by_direction_mₑ": {"at 4° from b": 3.4, "at 5° from the normal to the ab plane": 20, "at 8° from a": "over 50"}, "electron_mass_within_layers_mₑ": 18, "electron_density_of_states_mass_mₑ": 5.8, "effective_density_of_conduction_states_at_300_K_per_cm3": 3.5e+20, "conduction_bottom_at": "zone-boundary point k = (0, 0, 0.5)", "distance_to_the_next_conduction_band_eV": 0.11, "hole_mass_mₑ": 11, "hole_masses_by_direction_mₑ": {"along a": 4.1, "at 9° from b": "over 50", "at 6° from the normal to the ab plane": "over 50"}, "hole_mass_within_layers_mₑ": 7.9, "hole_density_of_states_mass_mₑ": 8.5, "effective_density_of_valence_states_at_300_K_per_cm3": 6.2e+20, "valence_top_at": "zone-boundary point k = (0, 0.5, 0)", "distance_to_the_next_valence_band_eV": 0.01}, "structure": {"cell": {"a": 7.982, "b": 10.317, "c": 12.02, "alpha": 68.58, "beta": 76.69, "gamma": 82.31}, "sites": [["N", "2i", -0.0031, 0.4027, 0.2179], ["N", "2i", 0.275, 0.964, 0.8079], ["N", "2i", 0.3251, 0.6217, 0.5181], ["H", "2i", 0.0296, 0.1557, 0.4517], ["H", "2i", 0.0461, 0.7519, 0.0225], ["H", "2i", 0.0591, 0.8689, 0.3207], ["H", "2i", 0.0615, 0.0776, 0.8647], ["H", "2i", 0.1755, 0.027, 0.4131], ["H", "2i", 0.1391, 0.3761, 0.4708], ["H", "2i", 0.1849, 0.5487, 0.2592], ["H", "2i", 0.2382, 0.3022, 0.2184], ["H", "2i", 0.2811, 0.5972, 0.9559], ["H", "2i", 0.3714, 0.8899, 0.5501], ["H", "2i", 0.4194, 0.804, 0.3864], ["H", "2i", 0.4781, 0.8513, 0.7396], ["Zn", "2i", 0.3867, 0.9515, 0.9465], ["C", "2i", 0.0339, 0.7088, 0.9552], ["C", "2i", 0.0601, 0.0678, 0.6889], ["C", "2i", 0.076, 0.0463, 0.4857], ["C", "2i", 0.1152, 0.2623, 0.0938], ["C", "2i", 0.1425, 0.5698, 0.8312], ["C", "2i", 0.1265, 0.0391, 0.7923], ["C", "2i", 0.1479, 1.0172, 0.5974], ["C", "2i", 0.1236, 0.3218, 0.1791], ["C", "2i", 0.1648, 0.6228, 0.9183], ["C", "2i", 0.2004, 0.4725, 0.4485], ["C", "2i", 0.2268, 0.568, 0.331], ["C", "2i", 0.2526, 0.5046, 0.5385], ["C", "2i", 0.2599, 0.1697, 0.0575], ["C", "2i", 0.2999, 0.9356, 0.6163], ["C", "2i", 0.3087, 0.6895, 0.3068], ["C", "2i", 0.3595, 0.9126, 0.7216], ["C", "2i", 0.355, 0.7102, 0.4037], ["C", "2i", 0.3516, 0.7951, 0.1825], ["O", "2i", 0.2267, 0.0931, 0.0048], ["O", "2i", 0.2829, 0.7911, 0.0989], ["O", "2i", 0.4033, 0.1738, 0.0832], ["O", "2i", 0.4556, 0.884, 0.1687], ["S", "2i", 0.2179, 0.3784, 0.6879], ["S", "2i", 0.3149, 0.46, 0.7868]], "relaxed_in": "r²SCAN+rVV10", "starting_structure": "a measured one from the Crystallography Open Database"}, "ground_state": {"method": "r²SCAN+rVV10", "program": "dft", "energy_above_hull_meV_per_atom": 241, "magnetic_order": "none"}, "notes_on_the_results": {"notes": ["Electrons, whose edge lies at the zone-boundary point k = (0, 0, 0.5): 3.39 mₑ at 4° from b, 19.5 at 5° from the normal to the ab plane and 72 at 8° from a, with a harmonic mean of 8.32. Within the layers the mass runs from 10.6 mₑ at 4° from c to 62 at 5° from the normal to the bc plane, with a harmonic mean of 18.1, or 17.5 with the heavier counted as 50. Their density-of-states mass, with all bands and valleys, is 5.83 mₑ. At the edge's own wavevector, the next band lies 0.20 eV higher. Among the states within 0.1 eV of the edge, that vertical distance falls to about 0.11 eV.", "The valence band comes within 0.02 eV of its top at the zone-boundary point k = (0, 0, 0.5) too.", "Holes, whose edge lies at the zone-boundary point k = (0, 0.5, 0): 4.06 mₑ along a, 75 at 9° from b and 220 at 6° from the normal to the ab plane, with a harmonic mean of 11.3. Within the layers the mass runs from 4.06 mₑ along a to 160 at 12° from c, with a harmonic mean of 7.92, or 7.51 with the heavier counted as 50. Their band comes within 0.02 eV of that edge at the zone-boundary point k = (0, 0, 0.5), where the gap counts as direct. Their density-of-states mass, with all bands and valleys, is 8.48 mₑ. At the edge's own wavevector, the next band lies 0.07 eV lower. Among the states within 0.1 eV of the edge, that vertical distance falls to about 0.01 eV.", "The remaining notes are on the crystal's structure and ground state.", "Its volume ends 8% smaller than in the measured structure from which it began. The calculation leaves out thermal and zero-point expansion."], "on_the_method": {"known_error": "We have no test on bands as narrow as its electrons' and holes', whose masses depend strongly on the functional, and whose real carriers often hop as small polarons."}}, "run_times": {"this_property": ["r²SCAN+rVV10 single point with band energies, 4 runs (80 atoms, 12 k-points): from 22 s (bands at 31 k-points) to 2.1 min (bands at 320 k-points) on 16 vCPUs (AMD EPYC), summing to 6.4 min.", "BoltzTraP2, band interpolation and Boltzmann transport (80 atoms, 10 bands, 239 irreducible k-points): 5 s on 4 vCPUs (AMD EPYC).", "Together these used 1.7 vCPU-hours."]}}